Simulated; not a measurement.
{"formula": "Li2Se", "space_group": "Fm-3m", "property": "an error bar on a formation energy", "method": {"name": "BEEF-vdW's ensemble, starting from the crystal as relaxed in r²SCAN", "program": "VASP 6.6.1", "settings": {"compare": "elements"}, "run_in": "BEEF-vdW", "as_run": ["Energies in BEEF-vdW, by VASP. Each spread is one standard deviation over its ensemble of functionals, with the structures and densities held.", "The crystal was relaxed again in BEEF-vdW, and its volume grew by 2.0%."], "by_quantity": ["formation energy: BEEF-vdW, with its ensemble's spread"], "in_general": "The crystal, its elements and competing phases are relaxed in BEEF-vdW, a trained functional with an ensemble of variants (Wellendorff et al., 2012). Of our 124 nonmagnetic compounds, 65% had a measured enthalpy within one spread. BEEF-vdW's formation enthalpies were 0.18 eV per atom too shallow for insulators, 0.12 for carbides, nitrides and borides, and about right for intermetallics. The spread misses errors that all variants share, as in NiO. VASP gives the energies, their parts, forces and stresses, and ASE makes the ensemble's members from the parts. Our own scripts step the structures to their minima, take differences between phases, and work out the members' spread and shares."}, "notes": ["Energies in BEEF-vdW, by VASP. Each spread is one standard deviation over its ensemble of functionals, with the structures and densities held.", "It wasn't set against any competing phase."], "structure": {"cell": {"a": 5.985}, "sites": [["Li", "8c", 0.25, 0.25, 0.25], ["Se", "4a", 0, 0, 0]], "relaxed_in": "r²SCAN", "starting_structure": "a measured one from the Crystallography Open Database"}, "values": {"formation_energy_in_BEEF-vdW_in_eV_per_atom": -1.294, "spread_of_the_formation_energy_over_BEEF-vdW's_ensemble_in_eV_per_atom": 0.143}, "notes_on_the_results": {"notes": ["The crystal was relaxed again in BEEF-vdW, and its volume grew by 2.0%.", "Formation energy: −1.294 eV per atom, with a spread of 0.143, from bcc Li (space group Im-3m) and trigonal Se (space group P3_121)."], "on_the_method": {"uncertainty_of_the_calculation": {"formation energy": "0.14 eV per atom"}}}, "run_times": {"this_calculation": ["VASP, BEEF-vdW single point, 2 runs (3 atoms): 9 s (5×5×5 k-mesh, light settings) and 10 s (7×7×7 k-mesh) on 16 vCPUs (AMD EPYC).", "The learned potential PET-OMat, finite-difference Hessian to precondition DFT's relaxation (3 atoms): 13 s on 4 vCPUs (AMD EPYC).", "VASP, BEEF-vdW relaxation (3 atoms, 5×5×5 k-mesh, 2 steps): 17 s on 16 vCPUs (Intel Xeon).", "VASP, BEEF-vdW single point with its error ensemble, 3 runs: from 10 s (3 atoms, 7×7×7 k-mesh) to 14 s (3 atoms, 288 k-points) on 16 vCPUs (AMD EPYC), summing to 35 s.", "Together these used 20 vCPU-minutes."]}}